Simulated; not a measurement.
{"title": "Diffusion of Ta through RhSi, by Rh vacancies", "series": ["Guests in RhSi, on the Rh site", "Ta in silicides, on a metal's site"], "method": "Plane-wave PAW DFT in our DFT code, in a neutral periodic cell of the ideal crystal, of fixed size, at 0 K, with no zero-point energy or spin–orbit coupling. The learned potential PET-OMat-S 1.0 proposed starting structures, and gives none of the values. r²SCAN relaxed them with quicker settings: a 2×2×2 k-mesh, a smearing of 0.2 eV, coarser grids, larger cores for a host's late metals, and plane waves that fade out around 390 eV. r²SCAN's energies are single points at those structures, on a 6×6×5 mesh (interpolated from a coarser one) with that cutoff at 450 eV and a search for lower electronic and magnetic states, and are extrapolated from a smearing of 0.1 eV to none. PBEsol, RPBE and optB86b-vdW gave single points on the coarse mesh, with spin only where r²SCAN has moments and with those structures stretched to each one's own lattice, and take r²SCAN's correction for the mesh. Tantalum has 13 valence electrons.", "search": "The potential found 17 forms and tried 96 paths between them. r²SCAN then made 27 relaxations, screened the saddles that could matter by single points, and made 23 climbing-image elastic bands, from bent starts. No saddle's vibrations were calculated. The search allows one vacancy, within 5.2 Å of the guest, and at most one host atom on a wrong site, so it leaves out clusters of vacancies. This is diffusion through the perfect lattice, while in a real film grain boundaries are often much faster.", "definitions": "The migration barrier is the highest saddle of the lowest path found on which the guest can travel without end, over the defect's lowest form. The pair has to travel as a whole, so the vacancy must also get round the guest, or leave it and come back. A binding energy is positive where the two attract. The activation energies are the highest saddle over the lone guest on its site, with and without the cost of making the vacancy, and hold at low temperature while few guests are paired. But where a vacancy costs less than the binding energy, most guests on these sites are paired in equilibrium, so the one with equilibrium vacancies counts from the pair, and equals the migration barrier. Clusters aren't allowed for. A guest that prefers another sort of site has to pay that difference too. A removed host atom goes to a reservoir at either of two limits. Each is where the host meets that pure element (face-centred cubic Rh; diamond-cubic Si) or, if that comes first, where the other element's vacancies cost nothing. Each method has its own limits, which are named as in r²SCAN. These are outer bounds, which ignore antisites, the host's other compounds and any that the guest would form. A relaxation volume is by how much the defect would swell the crystal at a fixed shape (which the bulk modulus also assumes), and directions are on the conventional cell's three axes.", "known_errors": "Against measurements, the main method's activation energies with equilibrium vacancies, taken at a pure element's chemical potential or midway between the two and not at these records' narrower limits, were 51% off on average (2.25 eV, and at worst 101% too high, for Mo in MoSi₂) for 10 cases in TiC, ZrC, NbC, NiAl, MoSi₂, TiSi₂, CoSi₂ and TiN, and 9 were too high. That misses our mark for the values. The other functionals erred alike. The cell's size and the search's limits explain a part. The rest, which wasn't tested, is probably that real samples are off stoichiometry, and diffuse by clusters of defects or along boundaries. So diffusion in a real film may be many decades faster. The barrier wasn't checked apart from the other terms. In tests, a final mesh 1.6 times as dense moved 9 barriers by 0.01 eV on average (0.4% of their size, and 0.03 eV at most), and 21 vacancies' formation energies by 0.03 eV on average (1.4% of their size, and 0.13 eV at most). Cells of twice the size moved 14 barriers by 0.09 eV on average (3.0% of their size, and 0.39 eV at most), and 12 vacancies' formation energies by 0.07 eV on average (2.3% of their size, and 0.29 eV at most). VASP in our DFT code's place moved 7 barriers by 0.01 eV on average (0.3% of their size, and 0.02 eV at most), and 4 vacancies' formation energies by 0.01 eV on average (0.3% of their size, and 0.02 eV at most). The search can miss a lower path or form. Of 53 routes that a test searched again, twice as hard and with other potentials, 4 ended with a saddle or a resting form over 0.1 eV lower, and 2 with one that much higher, by up to 23% of the barrier. Binding energies are less sure in proportion. The denser mesh moved 7 of them by 0.03 eV on average (9% of their size, and 0.06 eV at most), and the larger cells moved 10 by 0.04 eV (10%, and 0.14 eV at most).", "doubts": ["Some of these results are doubtful; see the notes after them."], "host": {"name": "RhSi", "structure": "MnP type", "space_group": "Pnma (62)", "r²SCAN lattice constants, Å": [5.545, 3.092, 6.376], "r²SCAN bulk modulus, GPa": 218, "supercell": "96 sites, at least 11.26 Å from their images", "formation energy, eV per atom": {"r²SCAN": -0.85, "PBEsol": -0.88, "RPBE": -0.79, "optB86b-vdW": -0.78}, "r²SCAN mean Bader charges, e": {"Rh": -0.81, "Si": 0.81}, "r²SCAN chemical potentials, in eV from the pure elements'": {"Rh-rich": {"Rh": 0.0, "Si": -1.69}, "Si-rich": {"Rh": -1.69, "Si": 0.0}}}, "values": {"migration barrier, eV": {"r²SCAN": 2.87, "PBEsol": 2.87, "RPBE": 2.59, "optB86b-vdW": 2.73}, "vacancy's formation energy, eV": {"against pure Rh": {"r²SCAN": 2.96, "PBEsol": 2.87, "RPBE": 2.72, "optB86b-vdW": 2.73}, "Rh-rich": {"r²SCAN": 2.96, "PBEsol": 2.87, "RPBE": 2.72, "optB86b-vdW": 2.73}, "Si-rich": {"r²SCAN": 1.27, "PBEsol": 1.1, "RPBE": 1.14, "optB86b-vdW": 1.16}}, "activation energy with equilibrium vacancies, eV": {"Rh-rich": {"r²SCAN": 5.53, "PBEsol": 5.36, "RPBE": 5.03, "optB86b-vdW": 5.17}, "Si-rich": {"r²SCAN": 3.84, "PBEsol": 3.59, "RPBE": 3.45, "optB86b-vdW": 3.61}}, "binding energy of the lowest pair, eV": {"r²SCAN": 0.31, "PBEsol": 0.38, "RPBE": 0.29, "optB86b-vdW": 0.29}, "activation energy at a fixed concentration of vacancies, eV": {"r²SCAN": 2.57, "PBEsol": 2.49, "RPBE": 2.31, "optB86b-vdW": 2.44}, "r²SCAN binding energy of a pair 4.51 Å apart, partly with the quicker settings, eV": 0.23, "the path's highest hop that moves the guest": {"in which": "the guest moves 3.26 Å", "its top over the lowest pair, eV": {"r²SCAN": 2.14, "PBEsol": 2.09, "RPBE": 1.95, "optB86b-vdW": 2.05}}, "directions": "That barrier is for travel along [0 1 0] or any equivalent. A vacancy that goes further than 5.2 Å from the guest wasn't tried, and might open more directions at that barrier.", "migration barrier within the (0 0 1) plane or any equivalent (an upper bound), eV": {"r²SCAN": 3.06, "PBEsol": 3.15, "RPBE": 2.76, "optB86b-vdW": 2.93}, "migration barrier in all three dimensions (an upper bound), eV": {"r²SCAN": 3.11, "PBEsol": 3.49, "RPBE": 3.04, "optB86b-vdW": 3.29}, "agreement": "r²SCAN, PBEsol, RPBE and optB86b-vdW put the migration barrier from 2.59 to 2.87 eV, a spread of 10% of r²SCAN's value."}, "rates": {"about": "Each is log₁₀ of a rate in s⁻¹, as ν exp(−E/kT) with that functional's energy. ν is 3.7 THz, the frequency in a sine-shaped well of the limiting hop's r²SCAN height, length and mass. That leaves out the entropy and the number of equivalent hops, which can add two or more decades, and an error of 0.1 eV is 0.75 decades at 400 °C.", "one pair's passages over the highest saddle": {"100 °C": {"r²SCAN": -26.2, "PBEsol": -26.2, "RPBE": -22.5, "optB86b-vdW": -24.4}, "400 °C": {"r²SCAN": -8.9, "PBEsol": -8.9, "RPBE": -6.9, "optB86b-vdW": -7.9}, "800 °C": {"r²SCAN": -0.9, "PBEsol": -0.9, "RPBE": 0.4, "optB86b-vdW": -0.3}}}, "the lowest form, in r²SCAN": {"form": "The guest is on a site of Rh, 0.16 Å from its centre. Empty site: Rh (4.1 Å from the guest).", "guest's nearest atoms' distances, Å": {"Si": [2.54, 2.58, 2.59, 2.6, 2.62, 2.66], "Rh": [2.67, 2.81, 2.91, 2.92, 3.01, 3.15]}, "guest's Bader charge, e": 1.28, "guest's Bader volume, Å³": 13.3, "guest's moment, μB": 0.0, "relaxation volume, Å³": 0.7, "atoms around the guest (x y z from it, Å)": "Si -1.14 1.49 1.71; Si -1.12 -1.61 1.69; Si 0.85 -0.06 2.45; Si -2.00 -0.08 -1.67; Si 1.73 -1.76 -0.89; Si 1.80 1.79 -0.77; Rh 2.59 -0.06 0.63; Rh -0.13 1.44 -2.41; Rh -0.13 -1.58 -2.44; Rh -2.85 -0.07 0.66; Rh -0.07 3.01 0.12; Rh -0.08 -3.15 0.13"}, "the highest saddle, in r²SCAN": {"on a hop in which": "an atom of Rh moves 3.13 Å", "guest's nearest atoms' distances, Å": {"Si": [2.52, 2.59, 2.59, 2.65, 2.68, 2.8], "Rh": [2.66, 2.84, 2.95, 3.01, 3.11, 3.2]}, "guest's Bader charge, e": 1.22, "guest's Bader volume, Å³": 14.1, "guest's moment, μB": 0.0, "relaxation volume, Å³": 6.2, "atoms around the guest (x y z from it, Å)": "Si 1.51 1.84 -0.82; Si 0.73 0.08 2.48; Si -1.34 -1.38 1.73; Si -2.13 0.20 -1.56; Rh 2.10 -1.43 0.78; Si -1.29 1.63 1.70; Si 1.39 -2.08 -1.26; Rh -0.40 -1.33 -2.48; Rh -0.27 -2.94 0.14; Rh -0.34 1.74 -2.43; Rh -3.02 0.18 0.73; Rh -0.29 3.19 0.17"}, "path": {"about": "Energies here are r²SCAN's with the quicker settings, over form A, which is the lowest with the final ones. These hops can be repeated without end, and each round advances the guest by 3.09 Å along [0 1 0] on average.", "forms": {"A": {"energy, eV": 0.0, "form": "The guest is on a site of Rh, 0.16 Å from its centre. Empty site: Rh (4.1 Å from the guest)."}, "B": {"energy, eV": 0.42, "form": "The guest is on a site of Rh, 0.23 Å from its centre. Empty site: Rh (2.6 Å from the guest)."}, "C": {"energy, eV": 0.65, "form": "The guest is on a site of Rh, 0.11 Å from its centre. Empty site: Rh (3.2 Å from the guest)."}}, "hops": [{"from": "A", "to": "B", "in which": "an atom of Rh moves 3.13 Å", "top, eV": 2.88}, {"from": "B", "to": "A", "in which": "an atom of Rh moves 3.13 Å", "top, eV": 2.88}, {"from": "A", "to": "C", "in which": "an atom of Rh moves 2.82 Å", "top, eV": 2.84}, {"from": "C", "to": "C", "in which": "the guest moves 3.26 Å", "top, eV": 2.15}, {"from": "C", "to": "A", "in which": "an atom of Rh moves 2.82 Å", "top, eV": 2.84}]}, "notes_on_the_results": {"doubts": ["In r²SCAN the guest and a vacancy on the Rh sites still attract by 0.23 eV when 4.51 Å apart. If that comes from the cell's size, that site's solution, binding and activation energies are off by up to as much.", "A host atom's hop limits the path, and atoms can take wrong sites well under its top. Cycles with two host atoms on wrong sites weren't tried, so the barrier is an upper bound."]}, "run_times": ["r²SCAN relaxation of the perfect supercell, in our DFT code (96 atoms): 36 s on 16 vCPUs (AMD EPYC).", "r²SCAN single points at the full cutoff, on the fine mesh with a search for lower electronic states, and on the coarse mesh, in our DFT code, 12 runs (95 to 96 atoms): 26 to 65 s each on one H100.", "single points in PBEsol, RPBE, optB86b-vdW, in our DFT code, 4 runs (95 to 96 atoms): 8 to 44 s each on one H100.", "relaxations of a reference crystal or molecule in each functional, in our DFT code, 8 runs (1 to 8 atoms): 5 to 69 s each on 8 vCPUs (AMD EPYC).", "a search for forms and paths with the learned potential PET-OMat-S 1.0, which only proposes structures (95 atoms): 899 s on 8 vCPUs (AMD EPYC).", "a stretch of the search for the lowest path, which is many r²SCAN relaxations and elastic bands, in our DFT code (95 atoms): 479 s on one H100.", "a search for single sites' forms with the learned potential PET-OMat-S 1.0, which only proposes structures, 2 runs (95 to 96 atoms): 46 to 259 s each on 4 vCPUs (AMD EPYC, Intel Xeon).", "r²SCAN relaxations of one site, in our DFT code, 2 runs (95 to 96 atoms): 76 to 206 s each on 8 vCPUs (AMD EPYC, Intel Xeon Platinum 8375C)."]}